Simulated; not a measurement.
{"formula": "Ca4Ti4O11", "space_group": "Pm", "property": "orbital make-up of the electronic states", "method": {"name": "r²SCAN+U (U = 1.4 eV on Ti), with Löwdin's projections of the states", "program": "our DFT code", "known_error": "In our tests on eleven compounds of Cr to Ni, VASP's U, which acts on other orbitals than our DFT code's, gave the d states 1 to 9 points more of the valence edge, in one made the lowest empty state another band's, and moved the d states' centre up by up to 0.4 eV and the anion's p down by up to 0.6 in the five where those were compared, while another choice of orbitals often changes a share by 10 to 60% of itself."}, "notes": ["Our DFT code projects the states on free atoms' orbitals, made orthogonal by Löwdin's method, and our own script averages over energy, so counts and shares are approximate.", "A shell's centre is the mean energy of the middle 80% of its filled states, over all its element's atoms, and its marks are the means around their 10% and 90% points. Its count includes its share of the bonds, so a formally empty shell has one too.", "What a shell has below the lowest energy that is counted, as in the 2s bands of N, O and F, is left out, so its count can be short.", "Energies are from the valence-band top, and states are counted down to −12 eV. A shell may have gaps between its marks, so its centre is a mean and needn't be a level. Weight in a distant band can pull a mark far out, and the centre too.", "The U lowers the filled states of the shell that it acts on and raises the empty ones, so these figures depend on its size.", "The shares of the highest filled and the lowest empty state are means over any states that are degenerate with them. Those within 0.3 eV can differ, since a flatter band nearby can outweigh that state.", "The rest of the states lies in shells that aren't named, such as most elements' outer s, or in no orbital, as between the atoms. Most metals' empty p shells aren't projected on, so their neighbours' counts and shares take in part of that weight.", "The empty d shell of Ca is projected on for the shares, and not for the counts.", "The d shell of Ca is wide enough to take in part of the neighbours' states, so its weight in the filled states can be too high.", "The remaining notes are on the crystal's structure and ground state.", "r²SCAN+U can choose the wrong magnetic order, or give one to a crystal that really has none."], "caution": "The crystal's structure or ground state is in some doubt; see the notes after the results.", "structure": {"cell": {"a": 5.385, "b": 7.642, "c": 5.487, "beta": 89.99}, "sites": [["Ca", "1a", 0, 0, 0], ["Ca", "1a", 0.4689, 0, 0.5007], ["Ca", "1b", 0.4921, 0.5, 0.4305], ["Ca", "1b", 0.9818, 0.5, 0.9171], ["Ti", "2c", 0.4949, 0.2442, 0.9673], ["Ti", "2c", 0.9814, 0.2514, 0.4686], ["O", "1a", 0.566, 0, 0.9176], ["O", "1a", 0.9024, 0, 0.4242], ["O", "1b", 0.0658, 0.5, 0.48], ["O", "2c", 0.1887, 0.2098, 0.7407], ["O", "2c", 0.2721, 0.2178, 0.2378], ["O", "2c", 0.6953, 0.2949, 0.6672], ["O", "2c", 0.7653, 0.3033, 0.1663]], "relaxed_in": "r²SCAN+U (U = 1.4 eV on Ti)", "starting_structure": "a calculated one from the Open Quantum Materials Database"}, "values": {"filled_shells": {"Ti 3d": {"electrons_per_atom": 2.0, "centre_eV": -5.2, "lower_mark_eV": -6.6, "upper_mark_eV": -0.9}, "O 2p": {"electrons_per_atom": 5.1, "centre_eV": -4.83, "lower_mark_eV": -6.5, "upper_mark_eV": -3.3}}, "shares_within_0.3_eV_of_the_valence_band_top_percent": {"Ti 3d": 55, "Ca 3d": 13, "O 2p": 12, "the rest": 20}, "shares_within_0.3_eV_of_the_conduction_band_bottom_percent": {"Ti 3d": 85, "O 2p": 7, "Ca 3d": 4, "the rest": 4}, "shares_of_the_highest_filled_state_percent": {"Ti 3d": 71, "O 2p": 12, "Ca 3d": 5, "the rest": 12}, "shares_of_the_lowest_empty_state_percent": {"Ti 3d": 93, "Ca 3d": 3, "O 2p": 3, "the rest": 1}}, "ground_state": {"method": "r²SCAN+U", "program": "our DFT code", "energy_above_hull_meV_per_atom": 76, "magnetic_order": "antiferromagnetic"}, "notes_on_the_results": {"notes": ["The remaining notes are on the crystal's structure and ground state.", "Against the structure on which the magnetic orders were first compared, the lowest one's relaxation shifts atoms by up to 0.05 Å.", "Where a spin is spread over several atoms, as here, the gap in r²SCAN+U was mostly from a tenth to nearly all of HSE06's in our tests."]}, "run_times": {"this_property": ["Our DFT code, r²SCAN+U single point with density of states, 2 runs (38 atoms, 5×5×5 k-mesh, 8×8×8 k-mesh for the density of states, spin-polarised): 9.3 to 11 min each on 16 vCPUs (AMD EPYC).", "Of these, the runs added for the analysis of the shells (methods run: r²SCAN+U) used 3.0 vCPU-hours.", "Of these, the runs added for the analysis of the band edges (methods run: r²SCAN+U) used 2.5 vCPU-hours.", "A calculation may also rest on runs that weren't added for it."]}}